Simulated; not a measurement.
{"molecule": "NbO(OH)(OiPr)2", "what": "The cross section and rate for the ionisation of hydroxodiisopropoxooxoniobium by electrons, with its polarisability, in the gas", "formula": "C6H15NbO4", "ligands": {"OH": "hydroxo", "OiPr": "isopropoxo"}, "about": "Each species is calculated as one molecule in vacuum, in its lowest form found. Molecules are chosen to fill series, and some have never been made.", "method": {"structure": "The lowest form found of the neutral, a singlet, from starts that the learned potential OrbMol-v2 proposed. It was relaxed in ωB97X-D3(BJ), in PySCF.", "cross_section": "The binary-encounter-Bethe (BEB) model of Kim and Rudd (Phys. Rev. A 50, 3954), a formula with no fitted constant, on the binding and kinetic energies of Hartree–Fock orbitals from PySCF 2.15.1. Those are in def2-TZVP. The level with the largest share (94%) of the orbital that ωB97X-D3(BJ)'s ion lacks is moved to ωB97M-V's vertical ionisation energy, as is any that lies above that, and the others keep Hartree–Fock's energies, which are often too deep. The rates depend strongly on those levels, so they're rougher than the peak. It's the total over all the ions that a collision gives, but leaves out excitation followed by autoionisation. Orbitals of like energies are listed together. Atoms beyond Ne have that basis uncontracted, and SBKJC core potentials, after Huo and Kim (Chem. Phys. Lett. 319, 576). Ionisation from those cores is left out.", "on_G₀W₀'s_levels": "The same sum, on ωB97X-D3(BJ)'s orbitals in that basis, with their binding energies from PySCF's G₀W₀ (density-fitted, by analytic continuation), and with no level moved. Each estimates a band of the photoelectron spectrum, without spin–orbit coupling, though beyond about 20 eV a real band often breaks up into satellites. Levels that DFT puts deeper than 40 eV only keep DFT's energies, and are marked so. A level's make-up is Löwdin's, in the free atoms' orbitals.", "dipole_and_polarisability": "ωB97M-V without its VV10 term, in PySCF, with all electrons in x2c-TZVPPall and diffuse functions. The polarisability is the electronic part alone, from the dipole in small static fields."}, "checks_against_measurements": ["On 1 measured peak cross section of a transition metal's compound, BEB on Hartree–Fock's levels is off by 0.30 Å² (2.0%), but that is too few to judge. BEB on G₀W₀'s levels is off by 9.7%.", "The rates, and the cross sections away from the peak, aren't checked.", "On 23 measured first photoelectron bands of transition metals' compounds (mostly closed shells), G₀W₀ is off by a mean of 0.25 eV (2.6%) and at most 0.7 eV, which passes the limit of 5% that was set beforehand. Their deeper levels aren't checked.", "On 16 measured polarisabilities (of hydrides, halides, three metallocenes and OsO4), ωB97M-V is off by a mean of 0.31 Å³ (3.6%), which passes the limit of 6% that was set beforehand, as do its trends. It had no case like this one, so this counts as unchecked."], "vertical_ionisation_energy_eV": {"ωB97M-V": 10.07, "PBE0-D3(BJ)": 9.57, "r²SCAN-D4": 9.23, "B2GP-PLYP-D3(BJ)": 9.91}, "Hartree–Fock_orbitals_[binding_eV,kinetic_eV,electrons]": [[11.8, 53.5, 2, "moved to the ionisation energy"], [12.1, 50.2, 4], [12.4, 49.0, 2], [13.2, 55.5, 4], [13.7, 50.1, 2], [13.9, 38.6, 6], [14.4, 41.9, 4], [14.7, 28.1, 2], [14.8, 40.1, 2], [14.9, 34.1, 2], [15.1, 38.9, 2], [15.4, 46.7, 2], [16.5, 37.4, 4], [17.1, 38.7, 4], [18.0, 34.7, 4], [18.7, 52.2, 2], [21.8, 41.0, 4], [25.6, 35.1, 4], [28.3, 41.5, 4], [32.3, 81.7, 2], [35.6, 72.3, 4], [36.2, 70.0, 2], [48.8, 45.5, 6], [77.9, 31.0, 2], [306.0, 436.0, 12], [559.2, 794.4, 8]], "BEB_cross_section_Å²": {"12 eV": 0.183, "15 eV": 1.47, "20 eV": 6.36, "30 eV": 14.4, "50 eV": 21.9, "70 eV": 24.3, "100 eV": 24.4, "200 eV": 20.3, "500 eV": 12.3, "1000 eV": 7.59}, "its_peak": {"eV": 86, "Å²": 24.6}, "BEB_rate_coefficient_for_Maxwellian_electrons_m³_per_s": {"kT = 2 eV": {"value": 2.4e-16, "with_the_methods'_highest_and_lowest_ionisation_energies": [2.4e-16, 3e-16]}, "kT = 3 eV": {"value": 2.6e-15, "with_the_methods'_highest_and_lowest_ionisation_energies": [2.6e-15, 2.9e-15]}, "kT = 5 eV": {"value": 2.2e-14, "with_the_methods'_highest_and_lowest_ionisation_energies": [2.2e-14, 2.3e-14]}, "kT = 10 eV": {"value": 1.4e-13, "with_the_methods'_highest_and_lowest_ionisation_energies": [1.4e-13, 1.4e-13]}}, "on_G₀W₀'s_levels": {"G₀W₀_levels_[binding_eV,kinetic_eV,electrons,make-up]": [[10.3, 59.0, 2, "68% O 2p, 22% C 2p"], [10.6, 56.5, 4, "64% O 2p"], [11.0, 55.4, 2, "65% O 2p, 22% C 2p"], [11.6, 59.1, 4, "84% O 2p"], [12.2, 47.7, 2, "43% O 2p, 29% C 2p"], [12.5, 42.5, 2, "36% O 2p, 35% C 2p"], [13.0, 38.4, 6, "41% C 2p, 28% H 1s"], [13.1, 42.4, 2, "39% O 2p, 27% C 2p"], [13.2, 49.9, 2, "51% O 2p"], [13.9, 39.2, 4, "41% C 2p, 25% O 2p"], [14.0, 29.0, 4, "58% C 2p, 35% H 1s"], [15.0, 35.5, 4, "54% C 2p, 23% O 2p"], [15.7, 37.0, 4, "53% C 2p"], [16.4, 36.2, 4, "45% C 2p, 28% O 2p"], [16.8, 51.2, 2, "60% O 2p"], [19.4, 42.9, 2, "26% H 1s, 26% C 2s"], [19.5, 41.8, 2, "26% C 2s, 26% H 1s"], [22.6, 36.0, 4, "48% C 2s, 32% H 1s"], [24.5, 43.4, 4, "51% C 2s, 22% H 1s"], [26.3, 83.6, 2, "80% O 2s"], [30.2, 71.4, 6, "65% O 2s"], [43.1, 45.1, 6, "93% Nb 4p", "DFT's"], [68.0, 31.0, 2, "96% Nb 4s", "DFT's"], [280.0, 435.5, 12, "99% C 1s", "DFT's"], [522.8, 793.8, 8, "100% O 1s", "DFT's"]], "BEB_cross_section_Å²": {"12 eV": 0.487, "15 eV": 3.03, "20 eV": 9.24, "30 eV": 18.5, "50 eV": 26.6, "70 eV": 28.7, "100 eV": 28.6, "200 eV": 23.4, "500 eV": 14.0, "1000 eV": 8.59}, "its_peak": {"eV": 81, "Å²": 29.0}, "BEB_rate_coefficient_for_Maxwellian_electrons_m³_per_s": {"kT = 2 eV": 4.4e-16, "kT = 3 eV": 4.3e-15, "kT = 5 eV": 3.2e-14, "kT = 10 eV": 1.8e-13}, "agreement": "Its first level, at 10.28 eV, is 2% above ωB97M-V's vertical ionisation energy. Its peak is 18% above that on Hartree–Fock's levels, and its rate at kT = 3 eV is 63% above theirs."}, "in_ωB97M-V": {"dipole_moment_D": 0.88, "mean_polarisability_Å³": 19.2}, "atoms_in_ωB97X-D3(BJ)_Å": "Nb 0.000 0.000 0.000; O -1.494 -0.560 -0.593; O 1.308 -0.047 -1.398; H 1.198 -0.333 -2.309; C -0.205 -3.399 1.240; C -0.011 -2.205 2.165; C -1.304 -1.772 2.846; O 0.533 -1.108 1.431; H -0.566 -4.274 1.804; H 0.745 -3.668 0.754; H -0.947 -3.159 0.460; H 0.740 -2.457 2.935; H -2.065 -1.518 2.090; H -1.703 -2.582 3.477; H -1.129 -0.891 3.482; C -2.315 2.111 1.775; C -1.297 2.691 0.801; C -1.907 3.037 -0.551; O -0.224 1.766 0.624; H -1.831 1.848 2.728; H -2.774 1.203 1.349; H -3.116 2.838 1.982; H -0.846 3.597 1.243; H -2.354 2.139 -1.007; H -2.695 3.798 -0.438; H -1.137 3.434 -1.230", "run_times": ["ωB97X-D3(BJ) relaxations of a neutral species, with its vibrations, and its single points in four functionals and with spin–orbit coupling, and its ions at that structure, its Hartree–Fock orbitals and its dipole in small fields, in PySCF (26 atoms): 1,662 s on 16 vCPUs (Intel Xeon).", "ωB97X-D3(BJ) single points of a neutral and its cation, with the neutral's Hartree–Fock orbitals and G0W0 levels, in PySCF (26 atoms): 331 s on 16 vCPUs (AMD EPYC)."]}